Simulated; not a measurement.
{"formula": "Li3Pm2ErSe6", "space_group": "C2/m", "property": "band gap", "method": {"name": "HSE06, without phonons or spin–orbit coupling", "program": "our DFT code", "known_error": "In our tests on six semiconductors with 4f electrons in the core, HSE06's gap was narrower than the measured one, mostly an edge of absorption, by 0.35 eV on average and by up to 0.6."}, "notes": ["Real 4f levels can lie within the gap, and absorb light below it.", "Coordinates of k are in the reciprocal axes of the conventional cell.", "The remaining notes are on the crystal's structure and ground state.", "Pm and Er are calculated as trivalent, with their 4f electrons held in the core, so those moments and levels are left out. Their PAW files are pslibrary's, regenerated with an added f projector that was set by agreement with VASP."], "structure": {"cell": {"a": 7.138, "b": 12.37, "c": 6.927, "beta": 110}, "sites": [["Li", "2a", 0, 0, 0], ["Li", "4g", 0, 0.3378, 0], ["Pm", "4h", 0, 0.167, 0.5], ["Er", "2d", 0, 0.5, 0.5], ["Se", "4i", 0.2596, 0, 0.7527], ["Se", "8j", 0.2467, 0.338, 0.7546]], "relaxed_in": "r²SCAN", "starting_structure": "a calculated one from the Alexandria database"}, "values": {"band_gap_eV": 2.24, "gap_type": "indirect", "valence_top_at": "Γ", "conduction_bottom_at": "zone-boundary point k = (0, 1, 0)", "least_direct_gap_eV": 2.79, "least_direct_gap_at": "zone-boundary point k = (0.5, 0.5, −0.5)"}, "ground_state": {"method": "r²SCAN", "program": "our DFT code", "energy_above_hull_meV_per_atom": 3, "band_gap_eV": 1.85, "magnetic_order_without_4f_moments": "none"}, "run_times": {"this_property": ["Our DFT code, HSE06 single point with band energies (12 atoms, 36 k-points, bands at 3 k-points): 91 s on 16 vCPUs (Intel Xeon)."]}}